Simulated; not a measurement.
{"step": "HF* → F* + H*", "covered_by": "F*, 14 in the cell, or 14.4 a nm²", "face": "CsCl-type RuSi(110)", "about": "Part of a network of reactions for the thermal atomic layer deposition of RuSi on itself. The slab was cut from the crystal at rev-vdW-DF2's lattice (a = 2.931 Å), and is 6.3 Å thick, with its lowest 50% of atoms held and Ru and Si outermost. In rev-vdW-DF2 it had the lowest surface energy of 8 endings of 5 low-index faces that aren't polar, each in its smallest cell, at chemical potentials midway between those of the film's equilibria with its two neighbouring solids. In rev-vdW-DF2's tests of this slab with Cl, CO and an adatom, a finer k-mesh than the energies' moved an energy of adsorption by up to 0.03 eV (1.5%), a wider cell (where the site was the same) by 0.02 eV (1.1%), and more held layers by 0.04 eV (2.2%), where the percentages are of those energies' mean size. The film is taken to be this form of the crystal, though it may grow in another, or be amorphous.", "method": "Plane-wave PAW DFT in our DFT code. rev-vdW-DF2 made the structures and vibrations, from starts that learned potentials proposed, and r²SCAN+rVV10, optB88-vdW and RPBE are single points on those structures. optB88-vdW is close kin to rev-vdW-DF2, so their agreement shows little. RPBE has no dispersion, so it binds large fragments too weakly, to the slab and to each other. A star marks what is adsorbed. Energies are electronic, with no zero-point energy unless they say so. PET-MAD ran with D3 dispersion. The slab is Ru32Si32, with its lowest 32 atoms held, in a cell of 0.97 nm² by 22.5 Å, with a dipole correction. Its k-mesh is 2×2 shifted for structures and 3×3 for energies, which are extrapolated from a Gaussian smearing of 0.2 eV. Each energy had a search for lower electronic states. rev-vdW-DF2's also tested for a magnet, and the other methods have spin only where it found one. In a bond or a structure the slab's atoms are marked (s) and the layer's (l), and z is from the slab's highest atom under the layer alone. Atoms count as bonded within 1.22 times the sum of their covalent radii plus 0.1 Å, and hollows of different stacking aren't told apart. Wavenumbers are with the slab held still, so by the reduced mass the stretch of a bond to one of its atoms is too low, by up to about half where that atom is much the lighter. The layer is held still too, so the stretch of a heavy atom's bond to one of its light atoms can be several times too low. The layer's copies are spectators, and whatever the equation names is added to them. Every structure has that same count, which stay whole on the slab but are arranged anew, and its energy is taken against the layer alone, as its own search arranged it, which needn't be the lowest way. What is added can squeeze the spectators into the rest of a small cell, which can cost more than on a wide face at this coverage. Only a metal atom that is added, bare or in a complex, may bond to spectators, and not if one of its ligands is their like. Any other bond to one counts as another species, and so as another step. Whether such a layer would form, or last at a process's temperature, isn't tested here. Each reactant and product is at its lowest found, in a cell of its own with the whole layer.", "the_layer_alone_in_rev-vdW-DF2": {"copies_by_their_bonds": {"F to 1 Si": 8, "F to 1 Ru and 1 Si": 6}, "it_rebuilds_the_face": "It moves atoms of the slab by up to about 1.8 Å."}, "search": "The learned potential PET-MAD began 18 scans and 40 guesses with the bonds half made, tried tops in 112 further arrangements of the spectators, and refined the lowest. DFT tried 1 of its lowest paths, and a lower one may exist. Moves between sites, of the spectators too, are taken to be faster than the step.", "known_errors": ["Against 15 barriers of small molecules on Ru, Rh, Ir and NiAl, derived from measurements (three are those of functionals that match molecular beams, one of them RPBE), the mean absolute error was 0.41 eV (46% of the mean size) in rev-vdW-DF2, 0.50 (55%) in r²SCAN+rVV10, 0.35 (39%) in optB88-vdW and 0.16 (18%) in RPBE. On average rev-vdW-DF2 put the 7 from the gas 0.56 eV (77%) too low, the 5 splittings on the surface 0.29 eV (31%) too low and the 3 recombinations 0.28 eV (22%) too high. In rev-vdW-DF2, 29 differences between them of over 0.2 eV (0.87 on average) were 58% off, and 86% had the right sign. So rev-vdW-DF2 missed our pass mark (0.2 eV and 25%, with differences under 50% off and 85% right in sign). RPBE met it. Trends between faces are barely tested. No measured case had a halogen, a precursor or a large ligand, or was on Mo or a silicide.", "That check is of clean faces. Among spectators only two values were checked, water's binding among O on Ru and CO's barrier to burning among O on Rh (with 0.44 of a layer, against the measured 0.5), and the mean absolute error was 0.18 eV (20% of the mean size) in rev-vdW-DF2, 0.33 (37%) in r²SCAN+rVV10, 0.18 (21%) in optB88-vdW and 0.27 (30%) in RPBE. These are too few for a pass.", "A lower arrangement may exist. A fragment that is no step's reactant has seldom had such a start.", "Of 161 random states and tops on covered faces, a search twice as long from another seed found one lower by over 0.1 eV for 29 (18%), by 1.12 eV at most, and only a higher one for 25. It found one for 1 of the 2 that had none.", "In 14 random cases with no spin in the narrower cells, VASP's r²SCAN+rVV10 gave the saddles' heights over their two ends within 0.008 eV of this program's on average (1.0% of their mean size), and 0.04 eV at worst."], "outcome": "The top is a saddle that was converged on DFT's forces, with a negative curvature along its mode. DFT relaxations from its two sides gave the structures before and after it. Those could stop at 0.05 eV/Å, so either may be a shelf and no true minimum.", "top_above_the_reactants_eV": {"covered": {"rev-vdW-DF2": 1.5, "r²SCAN+rVV10": 1.56, "optB88-vdW": 1.59, "RPBE": 1.54, "range": "0.09 eV, 6% of their mean size (0.09 eV without RPBE)"}, "clean": {"rev-vdW-DF2": 0.57, "r²SCAN+rVV10": 0.66, "optB88-vdW": 0.56, "RPBE": 0.77}}, "top_above_the_free_molecule_eV": {"covered": {"rev-vdW-DF2": 1.19, "r²SCAN+rVV10": 1.05, "optB88-vdW": 1.25, "RPBE": 1.82, "range": "0.77 eV, 58% of their mean size (0.20 eV without RPBE)", "signs": "agree"}, "clean": {"rev-vdW-DF2": 0.39, "r²SCAN+rVV10": 0.46, "optB88-vdW": 0.35, "RPBE": 0.72}}, "top_above_the_products_eV": {"covered": {"rev-vdW-DF2": 2.09, "r²SCAN+rVV10": 2.41, "optB88-vdW": 2.18, "RPBE": 2.07, "range": "0.34 eV, 16% of their mean size (0.32 eV without RPBE)"}, "clean": {"rev-vdW-DF2": 1.42, "r²SCAN+rVV10": 1.57, "optB88-vdW": 1.55, "RPBE": 1.44}}, "reaction_energy_eV": {"clean": {"rev-vdW-DF2": -0.85, "r²SCAN+rVV10": -0.91, "optB88-vdW": -0.99, "RPBE": -0.67}}, "rise_of_the_top_from_the_clean_face_eV": {"rev-vdW-DF2": 0.8, "r²SCAN+rVV10": 0.59, "optB88-vdW": 0.9, "RPBE": 1.1, "range": "0.51 eV, 60% of their mean size (0.31 eV without RPBE)", "signs": "agree"}, "rates": {"about": "By transition-state theory, at kT/h over the highest in free energy of the top and the two sides, with no tunnelling, diffusion or count of equivalent paths. Where two fragments meet, a constant is per site, and is to be multiplied by both coverages. The adsorbate's atoms vibrate harmonically on a rigid slab, with imaginary modes and those under 50 cm⁻¹ raised to that, which understates the entropy of what is loosely bound. They leave out the layer's own vibrations and the entropy of its arrangements.", "°C": [200, 300, 400], "forward": {"rev-vdW-DF2_zero_point_change_to_the_top_eV": -0.17, "rev-vdW-DF2_prefactor_over_the_top_at_300_°C_per_s": "6.6e+12", "log10_rate_constant_per_s": {"rev-vdW-DF2": [-1.4, 1.1, 2.9], "r²SCAN+rVV10": [-2.0, 0.6, 2.5], "optB88-vdW": [-2.4, 0.3, 2.2], "RPBE": [-1.9, 0.7, 2.6], "range": [1.0, 0.8, 0.7], "range_without_RPBE": [1.0, 0.8, 0.7]}}, "backward": {"rev-vdW-DF2_zero_point_change_to_the_top_eV": -0.09, "rev-vdW-DF2_prefactor_over_the_top_at_300_°C_per_s": "1.6e+13", "log10_rate_constant_per_s": {"rev-vdW-DF2": [-8.1, -4.3, -1.7], "r²SCAN+rVV10": [-11.6, -7.2, -4.1], "optB88-vdW": [-9.1, -5.1, -2.3], "RPBE": [-7.9, -4.2, -1.5], "range": [3.7, 3.0, 2.6], "range_without_RPBE": [3.5, 2.9, 2.4]}}, "from_the_gas": {"about": "Of an ideal gas that is trapped at every collision, and then either leaves or takes this step, on 15 sites a nm². It assumes a free way to where the path begins, which may be a ready hole in the layer, so the real chance may be orders of magnitude lower.", "collisions_per_site_and_s_at_10_Pa": [18000.0, 16000.0, 15000.0], "log10_chance_per_collision_if_the_way_in_is_free": {"rev-vdW-DF2": [-14.4, -12.4, -10.9], "r²SCAN+rVV10": [-13.0, -11.1, -9.8], "optB88-vdW": [-15.2, -12.9, -11.3], "RPBE": [-21.2, -17.9, -15.6], "range": [8.2, 6.8, 5.8], "range_without_RPBE": [2.2, 1.8, 1.5]}}}, "in_rev-vdW-DF2": {"apart": {"HF*": "F to 1 Ru", "F*": "F to 1 Ru and 1 Si", "H*": "H to 2 Ru"}, "along_the_path": {"before": {"eV_against_the_top_on_the_structures_mesh": -1.46, "parting_F1–H2_Å": 0.97, "bonded": "F to 1 Ru"}, "top": {"eV_against_the_top_on_the_structures_mesh": 0.0, "parting_F1–H2_Å": 1.4, "bonded": "F to 1 Ru; H to 2 Ru"}, "after": {"eV_against_the_top_on_the_structures_mesh": -0.34, "parting_F1–H2_Å": 2.22, "bonded": "F to 1 Ru; H to 2 Ru and 1 Si"}}, "at_the_top": {"bonds_to_the_slab_Å": {"F1–Ru(s)": [2.1], "H2–Ru(s)": [1.85, 1.88]}, "bader_charge_e": -0.42, "bader_charges_e": {"F1": -0.57, "H2": 0.15}, "work_function_eV": {"the_layer_alone": 7.01, "with_it": 7.2}, "wavenumbers_cm-1": "794i 170 264 426 656 1151", "to_the_nearest_spectators_Å": ["H2–F(l) 2.32", "F1–F(l) 2.64", "F1–F(l) 2.67"], "structure_Å": "F1 0.00 0.00 0.26; H2 0.81 0.83 -0.54; Ru(s) 0.08 -0.35 -1.81; Ru(s) 1.86 1.88 -1.63; F(l) 1.58 2.74 0.52; F(l) -2.40 -0.98 -0.23; F(l) -0.74 2.54 -0.11"}}, "notes": ["HF* is bound differently on the clean face (no bond to the slab), so the two faces' values are of unlike states.", "In RPBE the reactant lies above the free molecule at this structure, so barriers and rates from that state mean little there."], "doubts": ["Some of these results are doubtful; see the notes after them."], "notes_on_the_results": {"doubts": ["HF*, with the layer, moves an atom of the slab by about 2.23 Å, so it doesn't simply lie on the face as that was cut.", "In rev-vdW-DF2 3 of 6 starts of HF* didn't stay as they were. The lowest of those moved an atom of the surface by 2.5 Å, 0.22 eV above the given state.", "F*, with the layer, moves an atom of the slab by about 2.26 Å, so it doesn't simply lie on the face as that was cut.", "In rev-vdW-DF2 3 of 7 starts of F* didn't stay as they were. The lowest of those moved an atom of the surface by 2.7 Å, 0.60 eV above the given state.", "H*, with the layer, moves an atom of the slab by about 2.35 Å, so it doesn't simply lie on the face as that was cut.", "In rev-vdW-DF2 2 of 4 starts of H* didn't stay as they were. The lowest of those moved an atom of the surface by 2.7 Å, 0.39 eV below the given state, which may be short-lived.", "The top, with the layer, moves an atom of the slab by about 2.23 Å, so it doesn't simply lie on the face as that was cut.", "The top is taken against the reactant's rearranged layer too.", "The layer itself may not last. In rev-vdW-DF2 a structure of it in which one of the slab's atoms left its site lay 0.85 eV lower, and was set aside."]}, "run_times": ["a search for a fragment's layers with the learned potential PET-MAD (84 atoms): 1,757 s on 16 vCPUs (AMD EPYC).", "anneals by molecular dynamics, and relaxations with a learned potential, and not DFT (78 atoms): 114 s on one shared H100.", "relaxations with a learned potential, and not DFT (78 atoms): 2 s on one shared H100.", "rev-vdW-DF2 relaxation of a slab in our DFT code, 5 runs (78 atoms): 73 to 275 s each on 16 vCPUs (AMD EPYC, Intel Xeon).", "rev-vdW-DF2 single point on a slab in our DFT code, with a search for lower electronic states, 5 runs (78 to 80 atoms): 19 to 324 s each on 16 vCPUs (AMD EPYC, Intel Xeon).", "a search for a fragment's poses with the learned potential PET-MAD (66 atoms): 82 s on 16 vCPUs (AMD EPYC).", "a search for a step's saddles with the learned potential PET-MAD, 2 runs (66 to 80 atoms): 486 to 1,402 s each on 16 vCPUs (Intel Xeon).", "a search for a fragment's poses among spectators with the learned potential PET-MAD (80 atoms): 1,134 s on 16 vCPUs (AMD EPYC).", "rev-vdW-DF2 search for a saddle and its ends in our DFT code, with the learned potential PET-MAD choosing the steps (80 atoms): 357 s on 16 vCPUs (AMD EPYC).", "r²SCAN+rVV10 single point on a slab in our DFT code, with a search for lower electronic states, 3 runs (78 to 80 atoms): 87 to 143 s each on 16 vCPUs (AMD EPYC).", "optB88-vdW single point on a slab in our DFT code, with a search for lower electronic states, 3 runs (78 to 80 atoms): 26 to 43 s each on 16 vCPUs (AMD EPYC).", "RPBE single point on a slab in our DFT code, with a search for lower electronic states, 3 runs (78 to 80 atoms): 24 to 74 s each on 16 vCPUs (AMD EPYC, Intel Xeon).", "rev-vdW-DF2 force constants of an adsorbate by finite differences in our DFT code (80 atoms): 245 s on 16 vCPUs (Intel Xeon)."]}